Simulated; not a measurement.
{"material": "amorphous SiO₂/largely crystalline HfO₂ with an oxide layer of 50% La and 50% Y", "family": "dipole layers between amorphous silica and largely crystalline hafnia", "design": {"dopant": "Y", "codopant": "La", "share": 50}, "added_cations_1e14_per_cm2": {"La": 3.63, "Y": 3.63}, "method": "Learned potentials made this structure. NEP89 quenched the two films, and PET-MAD relaxed them, and then, with every mass set to 25 u, melted the middle of the stack at 5000 K, held it at 3200 K for 4.5 ps, cooled it to 1400 K in 9 ps and then to 100 K, and relaxed it. r²SCAN at 500 eV (PAW, Γ point, dipole correction) then relaxed it for up to 12 steps, towards 0.12 eV/Å. Atoms tagged 0 stayed where the potentials put them, and those tagged 2 moved as one body. The undoped stacks' and crystalline oxides' values were calculated beforehand in the DFT code, with the same PAW files. A threshold shift is the vacuum step of a blank, which is the same stack with a layer of HfO₂, less this stack's.", "check_against_measurements": "This method missed its check: for six elements, differences between mean shifts were 0.32 V off, where 0.25 was allowed and predicting no change gives 0.44. That supports a large change's direction, and not its size. The other quantities are unchecked. Measured with Y alone, in other stacks: −0.14 V for 0.1 nm of its oxide, and −0.22 V for 0.7 nm (Zheng et al., IEEE Transactions on Electron Devices, 2022).", "limits": "There is no silicon channel, gate metal or fixed charge, and the layer was put at the interface by hand. The potentials have no explicit long-range electrostatics. PET-MAD's energies favour large dipoles more than r²SCAN's do, so it probably exaggerates differences between layers. The slab's free faces can set its gap. The melt's height is fixed by an assumed volume for each oxide, which the added thickness mostly repeats.", "note": "This is one small glass. Its step scatters from glass to glass by 0.6 to 1.2 V, depending on the layer, so only the mean of many is a prediction. A state's shares are as the DFT code divides it among the atoms, and another division would give other shares.", "zero_of_the_shifts": "The blank only adds HfO₂ to HfO₂, which should shift nothing, yet its vacuum step lies 0.26 ± 0.05 V from that of the stack with no layer, for an unknown cause. So the zero of these shifts is unsure by about that much, and those from the blank were mostly more negative than the measured ones.", "threshold_shift_of_all_cells_V": {"mean": -0.47, "standard_error": 0.073, "cells": 127, "mean_from_the_stack_with_no_layer": -0.209}, "r2SCAN": {"vacuum_step_hafnia_less_silica_eV": -1.568, "slab_gap_eV": 3.724, "highest_filled_state_shares": {"Si": 0.0, "O": 0.95, "Hf": 0.04, "Y": 0.0, "La": 0.01}, "lowest_empty_state_shares": {"Si": 0.0, "O": 0.4, "Hf": 0.6, "Y": 0.0, "La": 0.0}, "threshold_shift_V": -0.407, "largest_force_left_eV_per_angstrom": 1.005, "dopants": {"La": {"effective_coordination_number": 5.48, "oxygen_bond_angstrom": 2.434, "share_of_its_oxygens_on_Si": 0.63, "share_of_its_oxygens_on_Hf": 0.37}, "Y": {"effective_coordination_number": 5.59, "oxygen_bond_angstrom": 2.284, "share_of_its_oxygens_on_Si": 0.59, "share_of_its_oxygens_on_Hf": 0.45}}, "Si_O_Si_bridges": 40, "oxygens_on_one_Si": 17, "O_O_bonds": 0}, "structure_from_the_learned_potentials": {"cell_angstrom": [10.5, 10.5, 29.0], "elements": "Si Si O O O Si O Si Si O O Si O O Si O O O O O O Si O O Si Si Si Si O O O Si O O O O Si O Si O O O O O Si O O O Si O O Si O Si O O Si O O O Si O Si O O O O O Si O Si O O O O Hf O Hf O Hf O O Hf O Hf Hf O O Hf O O O Hf O Hf O Hf O O O Hf O Hf O Hf Hf O Hf O O O O O O O O O O O O Hf O O O O Hf Hf O O Hf O O O Hf Hf Hf O Hf O O Hf O O O O O Y O O O Y La Y O O La O La O O Y La O O", "tags": "01101100010001111011011010111101100111011111110010010011101000001100010021211111222212222112121221111122111221211121212122121212122221222111221111111111111111111111", "positions_angstrom": [[5.265, 9.789, 6.121], [7.541, 5.785, 9.231], [7.335, 8.826, 17.86], [4.364, 3.748, 6.526], [8.697, 5.318, 10.305], [0.716, 6.206, 16.69], [2.082, 4.79, 7.177], [4.171, 7.804, 8.135], [0.012, 1.104, 6.848], [1.091, 0.119, 13.855], [4.382, 6.175, 7.854], [0.307, 8.926, 5.857], [2.952, 1.602, 7.331], [1.881, 7.066, 12.709], [9.08, 8.597, 11.274], [6.991, 6.283, 12.908], [3.927, 9.815, 14.671], [5.263, 8.869, 7.499], [0.104, 3.851, 11.393], [7.529, 8.459, 11.623], [6.665, 4.502, 8.647], [2.823, 9.324, 10.372], [1.801, 2.922, 9.085], [0.81, 10.486, 5.96], [1.457, 3.425, 12.246], [8.231, 9.89, 6.094], [6.553, 6.18, 14.498], [6.268, 7.227, 11.748], [4.642, 6.319, 11.861], [9.503, 9.965, 12.11], [0.596, 0.721, 8.346], [5.844, 2.483, 12.322], [1.397, 8.559, 10.468], [3.448, 6.298, 5.485], [4.139, 8.991, 5.195], [9.968, 7.428, 11.972], [10.018, 10.232, 13.692], [6.445, 2.785, 10.822], [2.056, 1.378, 8.664], [4.911, 6.281, 14.869], [9.272, 8.426, 9.671], [3.195, 9.534, 11.931], [6.537, 6.681, 10.168], [4.938, 3.81, 12.712], [10.262, 4.908, 10.192], [2.101, 1.996, 11.93], [1.498, 8.148, 5.066], [10.365, 4.466, 8.653], [1.008, 7.278, 11.408], [6.758, 9.815, 5.435], [2.825, 8.132, 7.276], [5.754, 3.485, 9.529], [8.307, 6.558, 7.946], [2.994, 7.885, 5.668], [3.892, 8.3, 9.654], [2.771, 0.282, 9.635], [4.17, 4.8, 11.618], [8.932, 0.849, 6.485], [8.638, 1.318, 17.178], [9.318, 9.075, 5.167], [3.603, 5.219, 6.746], [0.397, 2.699, 6.738], [4.455, 2.186, 7.133], [5.073, 0.924, 6.296], [4.467, 4.278, 10.123], [0.876, 6.064, 10.341], [5.297, 2.321, 8.532], [10.45, 8.149, 7.275], [1.056, 3.74, 7.846], [5.479, 8.413, 12.611], [9.045, 8.014, 8.104], [8.076, 9.159, 7.526], [2.138, 5.803, 23.875], [2.229, 10.098, 20.129], [9.134, 5.803, 23.871], [7.372, 8.582, 19.803], [6.395, 5.384, 17.822], [3.839, 6.191, 19.757], [9.654, 6.425, 16.287], [0.212, 0.51, 19.783], [9.127, 2.994, 23.931], [2.133, 0.552, 23.881], [0.385, 1.844, 23.509], [0.389, 0.591, 21.925], [2.044, 3.561, 18.589], [9.14, 9.682, 22.411], [9.139, 0.554, 23.882], [0.384, 3.317, 22.122], [3.886, 7.093, 23.507], [4.945, 1.129, 12.427], [3.587, 10.368, 17.799], [5.635, 8.243, 23.934], [7.378, 5.362, 19.658], [5.631, 0.552, 23.867], [2.182, 8.793, 18.414], [7.394, 0.586, 21.925], [2.137, 4.43, 22.404], [1.188, 7.715, 17.035], [3.904, 7.654, 18.29], [2.056, 4.786, 20.288], [7.843, 1.54, 18.916], [6.034, 7.05, 19.764], [9.131, 4.428, 22.405], [7.372, 5.839, 21.925], [0.163, 6.089, 19.896], [4.45, 0.773, 16.076], [7.372, 3.429, 18.783], [5.629, 4.433, 22.408], [2.138, 2.995, 23.932], [8.829, 7.016, 19.454], [2.136, 8.245, 23.933], [9.49, 3.486, 15.582], [5.785, 1.406, 18.754], [5.489, 4.589, 20.263], [7.39, 8.563, 22.122], [0.929, 1.95, 18.606], [5.631, 5.801, 23.886], [9.028, 9.712, 20.252], [3.874, 0.584, 21.92], [1.889, 7.318, 19.808], [5.637, 9.674, 22.404], [5.628, 2.993, 23.932], [9.131, 0.935, 14.319], [3.887, 8.559, 22.114], [5.174, 2.822, 16.447], [3.881, 1.844, 23.501], [2.971, 0.656, 13.132], [3.883, 3.307, 22.106], [9.25, 4.679, 20.31], [7.385, 7.092, 23.509], [0.389, 8.563, 22.112], [0.39, 5.84, 21.92], [7.378, 3.313, 22.112], [5.322, 3.501, 18.355], [0.389, 7.097, 23.503], [2.138, 9.681, 22.406], [3.89, 5.836, 21.923], [4.172, 0.565, 19.696], [5.668, 9.749, 20.276], [2.12, 3.245, 16.654], [7.381, 1.846, 23.503], [9.141, 8.243, 23.934], [3.737, 4.901, 18.215], [7.028, 2.201, 13.347], [3.635, 2.485, 19.28], [9.622, 8.957, 14.617], [9.272, 8.558, 16.671], [0.731, 5.285, 18.073], [1.501, 5.666, 15.419], [9.292, 1.814, 20.121], [5.798, 7.296, 17.165], [9.701, 5.186, 14.217], [7.492, 2.563, 15.472], [7.257, 4.789, 14.909], [3.316, 1.812, 14.77], [3.318, 4.192, 15.022], [7.104, 7.484, 15.344], [6.805, 10.146, 13.476], [1.064, 3.546, 13.804], [0.331, 9.786, 18.133], [3.667, 7.839, 13.543], [0.357, 1.824, 15.976], [2.626, 4.569, 12.022], [6.293, 0.491, 15.561]]}, "structure_after_r2SCAN": {"cell_angstrom": [10.5, 10.5, 29.0], "elements": "Si Si O O O Si O Si Si O O Si O O Si O O O O O O Si O O Si Si Si Si O O O Si O O O O Si O Si O O O O O Si O O O Si O O Si O Si O O Si O O O Si O Si O O O O O Si O Si O O O O Hf O Hf O Hf O O Hf O Hf Hf O O Hf O O O Hf O Hf O Hf O O O Hf O Hf O Hf Hf O Hf O O O O O O O O O O O O Hf O O O O Hf Hf O O Hf O O O Hf Hf Hf O Hf O O Hf O O O O O Y O O O Y La Y O O La O La O O Y La O O", "tags": "01101100010001111011011010111101100111011111110010010011101000001100010021211111222212222112121221111122111221211121212122121212122221222111221111111111111111111111", "positions_angstrom": [[5.265, 9.789, 6.121], [7.513, 5.805, 9.213], [7.133, 9.069, 17.404], [4.364, 3.748, 6.526], [8.65, 5.323, 10.305], [0.982, 6.687, 16.181], [2.082, 4.79, 7.177], [4.171, 7.804, 8.135], [0.012, 1.104, 6.848], [1.071, 0.004, 13.721], [4.382, 6.175, 7.854], [0.307, 8.926, 5.857], [2.952, 1.602, 7.331], [1.902, 7.091, 12.547], [9.038, 8.754, 11.218], [7.05, 6.315, 12.788], [4.03, 9.938, 14.624], [5.263, 8.869, 7.499], [0.089, 3.926, 11.37], [7.486, 8.556, 11.551], [6.665, 4.502, 8.647], [2.844, 9.361, 10.359], [1.798, 2.923, 9.083], [0.81, 10.486, 5.96], [1.477, 3.512, 12.176], [8.231, 9.89, 6.094], [6.624, 6.221, 14.378], [6.248, 7.285, 11.692], [4.653, 6.373, 11.766], [9.448, 10.207, 11.895], [0.596, 0.721, 8.346], [5.851, 2.556, 12.281], [1.386, 8.665, 10.393], [3.448, 6.298, 5.485], [4.139, 8.991, 5.195], [9.96, 7.645, 11.976], [9.96, 10.54, 13.467], [6.468, 2.816, 10.787], [2.056, 1.378, 8.664], [5.02, 6.4, 14.742], [9.266, 8.46, 9.645], [3.223, 9.559, 11.913], [6.526, 6.748, 10.104], [4.956, 3.909, 12.607], [10.219, 4.964, 10.158], [2.025, 2.033, 11.944], [1.498, 8.148, 5.066], [10.365, 4.466, 8.653], [0.956, 7.404, 11.333], [6.758, 9.815, 5.435], [2.825, 8.132, 7.276], [5.762, 3.487, 9.501], [8.307, 6.558, 7.946], [2.994, 7.885, 5.668], [3.894, 8.315, 9.646], [2.813, 0.322, 9.634], [4.183, 4.871, 11.49], [8.932, 0.849, 6.485], [8.411, 1.548, 17.346], [9.318, 9.075, 5.167], [3.603, 5.219, 6.746], [0.397, 2.699, 6.738], [4.455, 2.186, 7.133], [5.073, 0.924, 6.296], [4.465, 4.301, 10.022], [0.745, 6.186, 10.284], [5.297, 2.321, 8.532], [10.45, 8.149, 7.275], [1.056, 3.74, 7.846], [5.47, 8.398, 12.65], [9.045, 8.014, 8.104], [8.076, 9.159, 7.526], [2.034, 6.367, 23.467], [2.086, 10.623, 19.791], [9.03, 6.367, 23.464], [7.272, 8.964, 19.315], [6.479, 5.653, 17.459], [3.735, 6.674, 19.386], [10.05, 6.606, 15.397], [0.053, 1.109, 19.363], [9.023, 3.557, 23.523], [2.029, 1.116, 23.473], [0.281, 2.408, 23.101], [0.285, 1.155, 21.518], [2.018, 4.108, 18.212], [9.036, 10.246, 22.004], [9.035, 1.118, 23.475], [0.28, 3.881, 21.715], [3.782, 7.656, 23.1], [4.885, 1.251, 12.378], [3.395, 10.785, 17.513], [5.532, 8.806, 23.527], [7.271, 5.722, 19.304], [5.527, 1.116, 23.46], [1.994, 9.301, 18.076], [7.29, 1.149, 21.517], [2.033, 4.994, 21.996], [0.856, 8.227, 16.762], [3.718, 8.109, 17.92], [1.987, 5.344, 19.889], [7.588, 1.757, 19.061], [5.89, 7.475, 19.291], [9.027, 4.992, 21.998], [7.268, 6.403, 21.517], [0.11, 6.586, 19.428], [4.551, 1.075, 15.98], [7.072, 3.696, 18.855], [5.525, 4.996, 22.0], [2.034, 3.559, 23.524], [8.783, 7.505, 18.931], [2.032, 8.809, 23.525], [9.538, 3.625, 15.55], [5.547, 1.727, 18.106], [5.328, 5.132, 19.903], [7.286, 9.127, 21.715], [0.829, 2.59, 18.358], [5.527, 6.364, 23.478], [8.805, 10.283, 19.802], [3.77, 1.147, 21.512], [1.714, 7.873, 19.498], [5.533, 10.238, 21.996], [5.524, 3.557, 23.524], [9.428, 1.439, 14.053], [3.783, 9.123, 21.707], [5.169, 3.182, 16.066], [3.777, 2.407, 23.093], [2.961, 0.691, 13.116], [3.779, 3.871, 21.699], [9.177, 5.2, 19.902], [7.281, 7.656, 23.101], [0.285, 9.127, 21.705], [0.286, 6.404, 21.512], [7.274, 3.877, 21.705], [5.261, 3.877, 17.994], [0.285, 7.66, 23.095], [2.034, 10.245, 21.998], [3.786, 6.4, 21.516], [4.015, 1.047, 19.313], [5.684, 10.342, 19.857], [2.086, 3.696, 16.333], [7.278, 2.41, 23.096], [9.037, 8.806, 23.527], [3.773, 5.383, 17.826], [7.03, 2.296, 13.3], [3.573, 2.976, 18.978], [9.102, 9.447, 14.331], [9.024, 8.506, 16.203], [0.791, 5.808, 17.61], [2.335, 6.494, 15.308], [9.169, 2.378, 19.923], [5.592, 7.525, 16.844], [9.517, 4.981, 13.817], [7.59, 2.622, 15.453], [7.277, 4.813, 14.772], [3.184, 1.897, 14.733], [3.431, 4.401, 14.728], [7.229, 7.5, 15.218], [6.722, 10.192, 13.389], [1.141, 3.799, 13.732], [0.36, 10.484, 17.684], [3.554, 7.901, 13.573], [0.522, 1.998, 15.83], [2.638, 4.617, 11.842], [6.362, 0.671, 15.428]]}, "run_times": ["melt and quench of 2 cells with the learned potential PET-MAD, 64 runs (164 atoms): 2,555 to 6,030 s each on 4 vCPUs (AMD EPYC, Intel Xeon).", "r²SCAN relaxation, 128 runs (164 atoms): 91 to 1,056 s each on 16 vCPUs (AMD EPYC, Intel Xeon).", "HSE06 single point, 4 runs (164 atoms): 394 to 1,043 s each on 16 vCPUs (AMD EPYC, Intel Xeon)."]}